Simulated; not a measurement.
{"formula": "Ca20Ge9Si3O44", "space_group": "P1", "property": "relaxed structure and formation energy", "method": {"name": "r²SCAN", "program": "dft", "known_error": "On oxides and halides in our tests, it missed measured formation enthalpies by 0.07 eV per atom and volumes by 1% on average. Its competing phases and elements may have used any of our builds. Put on one zero, their energies agreed within 0.13 meV per atom in nine of ten, but about one magnetic run in fifty ended in another state."}, "notes": ["DFT took every step of the relaxation. No distortion of lower symmetry was looked for, except any that an order of spins or orbitals brings, so the crystal may be unstable against one.", "The hull is built from a list of measured and predicted phases of these elements, in the same method. Most of those were relaxed by a learned potential and then loosely by DFT, which in a few left the potential's cell as it was.", "A label such as Ca1 counts that element's sites, in the structure's order.", "Our list of phases has no other structure of this formula, so none was compared.", "The relaxed crystal is itself among the listed phases, one from the Materials Project.", "The gap in r²SCAN is typically 20 to 30% too narrow, by our tests."], "caution": "Some of these results are doubtful; see the notes after them.", "structure": {"cell": {"a": 6.932, "b": 12.5, "c": 13.377, "alpha": 115.28, "beta": 101.32, "gamma": 91.67}, "sites": [["Ca", "1a", 0, 0, 0], ["Ca", "1a", -0.0005, 0.499, 0.5002], ["Ca", "1a", 0.0265, 0.2526, 0.7667], ["Ca", "1a", 0.0336, 0.7541, 0.2684], ["Ca", "1a", 0.1779, 0.6821, 0.917], ["Ca", "1a", 0.1785, 0.1825, 0.4201], ["Ca", "1a", 0.2498, 0.0124, 0.7868], ["Ca", "1a", 0.2536, 0.5117, 0.2864], ["Ca", "1a", 0.4001, 0.4372, 0.9352], ["Ca", "1a", 0.3985, 0.9418, 0.4411], ["Ca", "1a", 0.429, 0.1952, 0.2057], ["Ca", "1a", 0.4279, 0.6945, 0.7054], ["Ca", "1a", 0.6422, 0.1985, 0.9504], ["Ca", "1a", 0.641, 0.6974, 0.4524], ["Ca", "1a", 0.7149, 0.2404, 0.4941], ["Ca", "1a", 0.7174, 0.7414, 0.9932], ["Ca", "1a", 0.714, 0.9541, 0.7128], ["Ca", "1a", 0.7183, 0.4518, 0.2132], ["Ca", "1a", 0.7848, 0.4953, 0.7565], ["Ca", "1a", 0.7859, -0.0027, 0.2559], ["Ge", "1a", 0.1667, 0.2719, 1.0068], ["Ge", "1a", 0.1658, 0.7721, 0.5081], ["Ge", "1a", 0.2572, 0.926, 0.1995], ["Ge", "1a", 0.2594, 0.4216, 0.6979], ["Ge", "1a", 0.5111, 0.4465, 0.4698], ["Ge", "1a", 0.5108, 0.9479, 0.969], ["Ge", "1a", 0.5188, 0.7058, 0.1755], ["Ge", "1a", 0.9177, 0.7468, 0.7369], ["Ge", "1a", 0.9196, 0.2464, 0.2371], ["Si", "1a", 0.5192, 0.2079, 0.6751], ["Si", "1a", 0.9088, 0.4862, 0.031], ["Si", "1a", 0.9066, 0.9854, 0.5306], ["O", "1a", 0.0058, 0.4003, 0.3043], ["O", "1a", 0.0028, 0.9008, 0.8042], ["O", "1a", 0.0702, 0.3933, 0.9745], ["O", "1a", 0.0693, 0.8932, 0.4747], ["O", "1a", 0.0913, 0.6491, 0.6918], ["O", "1a", 0.0922, 0.1482, 0.1914], ["O", "1a", 0.1101, 0.3521, 0.5631], ["O", "1a", 0.1113, 0.8533, 0.0636], ["O", "1a", 0.1209, 0.9677, 0.3056], ["O", "1a", 0.1201, 0.4611, 0.8024], ["O", "1a", 0.3058, 0.2316, 0.9018], ["O", "1a", 0.3054, 0.7314, 0.4034], ["O", "1a", 0.316, 0.3403, 0.1417], ["O", "1a", 0.3163, 0.8421, 0.6427], ["O", "1a", 0.3371, 0.0459, 0.0137], ["O", "1a", 0.3378, 0.545, 0.514], ["O", "1a", 0.3482, 0.8059, 0.2362], ["O", "1a", 0.3567, 0.3003, 0.7307], ["O", "1a", 0.426, 0.2926, 0.4023], ["O", "1a", 0.4264, 0.7939, 0.9013], ["O", "1a", 0.4309, 0.6363, 0.028], ["O", "1a", 0.4338, 0.1411, 0.5376], ["O", "1a", 0.4631, 0.031, 0.2506], ["O", "1a", 0.4615, 0.5297, 0.7511], ["O", "1a", 0.5487, 0.1208, 0.7361], ["O", "1a", 0.5461, 0.6136, 0.2419], ["O", "1a", 0.5887, 0.4861, 0.37], ["O", "1a", 0.5856, 0.9891, 0.8692], ["O", "1a", 0.7006, 0.9034, 0.5103], ["O", "1a", 0.7025, 0.4048, 0.0115], ["O", "1a", 0.7041, 0.2411, 0.1394], ["O", "1a", 0.7013, 0.7421, 0.6405], ["O", "1a", 0.7264, 0.4522, 0.5677], ["O", "1a", 0.7265, 0.9534, 0.0663], ["O", "1a", 0.7256, 0.2895, 0.6959], ["O", "1a", 0.7391, 0.7925, 0.1954], ["O", "1a", 0.844, 0.2067, 0.3374], ["O", "1a", 0.8431, 0.7054, 0.8365], ["O", "1a", 0.8758, 0.0727, 0.4699], ["O", "1a", 0.8776, 0.5725, 0.9692], ["O", "1a", 0.9645, 0.1635, 0.9523], ["O", "1a", 0.9639, 0.6641, 0.4555], ["O", "1a", 0.9928, 0.0527, 0.6683], ["O", "1a", 0.9959, 0.5538, 0.1687]], "relaxed_in": "r²SCAN", "before_relaxation": {"source": "a calculated one from the Materials Project", "space_group": "P1", "cell": {"a": 7.019, "b": 12.534, "c": 13.621, "alpha": 115.22, "beta": 100.69, "gamma": 92.28}, "sites": [["Ca", "1a", 0, 0, 0], ["Ca", "1a", 0.0002, 0.5, 0.5003], ["Ca", "1a", 0.0214, 0.2607, 0.7608], ["Ca", "1a", 0.0261, 0.7614, 0.2624], ["Ca", "1a", 0.1611, 0.6901, 0.9308], ["Ca", "1a", 0.1627, 0.1903, 0.4327], ["Ca", "1a", 0.2464, 0.0142, 0.7724], ["Ca", "1a", 0.2468, 0.5138, 0.273], ["Ca", "1a", 0.3863, 0.4403, 0.941], ["Ca", "1a", 0.3865, 0.9444, 0.4448], ["Ca", "1a", 0.409, 0.2045, 0.2046], ["Ca", "1a", 0.4088, 0.7043, 0.7045], ["Ca", "1a", 0.6224, 0.2021, 0.9604], ["Ca", "1a", 0.6223, 0.7017, 0.4608], ["Ca", "1a", 0.6887, 0.2357, 0.4848], ["Ca", "1a", 0.6897, 0.7359, 0.9835], ["Ca", "1a", 0.7203, 0.9686, 0.7201], ["Ca", "1a", 0.7225, 0.4664, 0.2202], ["Ca", "1a", 0.7865, 0.5018, 0.7442], ["Ca", "1a", 0.7878, 0.0038, 0.2445], ["Ge", "1a", 0.1408, 0.2681, 1], ["Ge", "1a", 0.141, 0.7681, 0.5001], ["Ge", "1a", 0.2646, 0.9391, 0.2055], ["Ge", "1a", 0.2679, 0.4362, 0.7047], ["Ge", "1a", 0.4967, 0.4471, 0.4652], ["Ge", "1a", 0.4967, 0.9475, 0.9649], ["Ge", "1a", 0.5158, 0.7143, 0.1788], ["Ge", "1a", 0.9123, 0.757, 0.7397], ["Ge", "1a", 0.9126, 0.2567, 0.2399], ["Si", "1a", 0.5152, 0.2157, 0.6783], ["Si", "1a", 0.8941, 0.4887, 0.0265], ["Si", "1a", 0.8938, 0.9886, 0.5265], ["O", "1a", 0.0039, 0.4114, 0.3055], ["O", "1a", 0.0036, 0.9118, 0.8054], ["O", "1a", 0.0493, 0.392, 0.9675], ["O", "1a", 0.0495, 0.8922, 0.4676], ["O", "1a", 0.0715, 0.6537, 0.6841], ["O", "1a", 0.0716, 0.1534, 0.1839], ["O", "1a", 0.116, 0.3641, 0.5728], ["O", "1a", 0.1165, 0.8645, 0.0726], ["O", "1a", 0.1232, 0.9795, 0.3085], ["O", "1a", 0.1245, 0.4755, 0.8069], ["O", "1a", 0.2835, 0.228, 0.8972], ["O", "1a", 0.2838, 0.7281, 0.3976], ["O", "1a", 0.2928, 0.34, 0.1319], ["O", "1a", 0.2931, 0.8403, 0.6321], ["O", "1a", 0.3375, 0.0508, 0.0209], ["O", "1a", 0.3375, 0.5506, 0.5208], ["O", "1a", 0.35, 0.8171, 0.2424], ["O", "1a", 0.3596, 0.3121, 0.7372], ["O", "1a", 0.4053, 0.2923, 0.3994], ["O", "1a", 0.4054, 0.7928, 0.8991], ["O", "1a", 0.4192, 0.6409, 0.0331], ["O", "1a", 0.4226, 0.1456, 0.5425], ["O", "1a", 0.4721, 0.0425, 0.2506], ["O", "1a", 0.4722, 0.542, 0.7506], ["O", "1a", 0.541, 0.1288, 0.7393], ["O", "1a", 0.5414, 0.6224, 0.2453], ["O", "1a", 0.5601, 0.4867, 0.3622], ["O", "1a", 0.5597, 0.9877, 0.8618], ["O", "1a", 0.6874, 0.9093, 0.5127], ["O", "1a", 0.6876, 0.4097, 0.0133], ["O", "1a", 0.6921, 0.2555, 0.1495], ["O", "1a", 0.6918, 0.756, 0.6497], ["O", "1a", 0.7173, 0.4483, 0.5554], ["O", "1a", 0.7173, 0.9486, 0.055], ["O", "1a", 0.7215, 0.2947, 0.6918], ["O", "1a", 0.7346, 0.7989, 0.1908], ["O", "1a", 0.8494, 0.2173, 0.3432], ["O", "1a", 0.8489, 0.7168, 0.8425], ["O", "1a", 0.8678, 0.0757, 0.4658], ["O", "1a", 0.868, 0.5754, 0.9653], ["O", "1a", 0.9367, 0.1621, 0.9539], ["O", "1a", 0.9371, 0.6621, 0.4541], ["O", "1a", 0.9864, 0.0589, 0.6625], ["O", "1a", 0.9868, 0.5592, 0.1625]]}}, "values": {"formation_energy_eV_per_atom": -2.867, "energy_above_hull_meV_per_atom": 12, "cohesive_energy_eV_per_atom": 5.7, "band_gap_eV": 4.34, "density_g_per_cm3": 3.65, "volume_Å3_per_atom": 13.41, "magnetic_order": "none", "dimensions_of_bonding": 3, "is_polar": true, "nearest_neighbours_Å": {"Si–O": 1.61, "Ge–O": 1.72, "Ca–O": 2.24}, "neighbours": {"Ca1, Ca2, Ca11 and Ca12": "7 O (6 at 2.34 to 2.42 and 1 at 2.99 to 3.03 Å) [1 more O at 3.36 to 3.39 Å]", "Ca3, Ca4, Ca9 and Ca10": "6 O at 2.24 to 2.54 Å [1 more O at 3.22 to 3.28 Å]", "Ca5, Ca6 and Ca7": "7 O (5 at 2.28 to 2.49 and 2 at 2.79 to 2.84 Å) [1 more O at 3.28 to 3.31 Å]", "Ca8, Ca15, Ca16, Ca17 and Ca18": "7 O at 2.29 to 2.87 Å [1 more O at 3.24 to 3.33 Å]", "Ca13, Ca14, Ca19 and Ca20": "6 O at 2.28 to 2.54 Å [CaO₆ octahedron, uneven bonds, angles 70 to 106°; 1 more O at 3.24 to 3.30 Å]", "Ge1, Ge2, Ge3, Ge4, Ge5, Ge6, Ge7, Ge8 and Ge9": "4 O at 1.72 to 1.86 Å [GeO₄, with angles of 90 to 130°]", "Si1, Si2 and Si3": "4 O at 1.61 to 1.68 Å [SiO₄ tetrahedron, angles 105 to 115°]", "O1, O2, O19, O20, O21, O26, O31, O32, O33, O34 and O36": "1 Ge at 1.72 to 1.76 Å and 3 Ca at 2.24 to 2.66 Å", "O3, O4 and O18": "1 Si at 1.68 Å, 1 Ge at 1.86 Å (Si–O–Ge 129 to 130°) and 2 Ca at 2.48 to 2.54 Å", "O5, O6, O7, O8, O13, O14, O15 and O16": "1 Ge at 1.72 to 1.75 Å and 3 Ca (2 at 2.31 to 2.42 and 1 at 2.80 to 2.87 Å)", "O9, O10, O11 and O12": "1 Ge at 1.76 Å and 4 Ca at 2.37 to 2.53 Å", "O17": "2 Ge at 1.79 and 1.86 Å (128° apart) and 2 Ca at 2.43 and 2.48 Å", "O22, O25, O39, O40, O43 and O44": "1 Si at 1.61 to 1.64 Å and 3 Ca at 2.24 to 2.81 Å", "O23, O24, O41 and O42": "1 Ge at 1.72 to 1.73 Å and 2 Ca at 2.28 to 2.39 Å", "O27, O28, O37 and O38": "1 Ge at 1.77 to 1.78 Å and 4 Ca (3 at 2.30 to 2.46 and 1 at 2.99 to 3.03 Å)", "O29, O30 and O35": "1 Si at 1.64 Å and 3 Ca at 2.26 to 2.49 Å"}, "shortest_distances_of_other_pairs_Å": {"Ca–Ge": 3.05, "Ca–Si": 3.15, "Ca–Ca": 3.16, "Ge–Si": 3.2, "Ge–Ge": 3.28}, "lowest_mixture_of_other_formulas": [{"formula": "Ca2GeO4", "space_group": "Pnma", "share_of_atoms": 0.737, "formation_energy_eV_per_atom": -2.803, "structure_is_from": "the Materials Project"}, {"formula": "CaSiO3", "space_group": "P-1", "share_of_atoms": 0.197, "formation_energy_eV_per_atom": -3.277, "structure_is_from": "the Materials Project"}, {"formula": "CaGeO3", "space_group": "I4_1/a", "share_of_atoms": 0.066, "formation_energy_eV_per_atom": -2.536, "structure_is_from": "the Materials Project"}], "energy_above_that_mixture_meV_per_atom": 12}, "notes_on_the_results": {"notes": ["Through its 6 to 7 O, each Ca shares faces with 0 to 2 Ca, edges with 2 to 5 Ca, 0 to 2 Ge and 0 to 1 Si, and corners with 2 to 4 Ca, 0 to 5 Ge and 0 to 4 Si. Through its 4 O, each Ge shares edges with 1 to 3 Ca, and corners with 7 to 9 Ca, 0 to 1 Ge (Ge–O–Ge 128°) and 0 to 1 Si. Through its 4 O, each Si shares an edge with 1 Ca, and corners with 9 Ca and 1 Ge.", "The formation energy is relative to fcc Ca, diamond Ge, diamond Si and O₂ molecules.", "No moments survive from a start with parallel spins.", "Whether the band gap is direct is left open, since the calculated cell is nearly 2 copies of a smaller one, whose bands it folds together."]}, "run_times": {"relaxation_and_ground_state": ["The learned potential PET-MAD, first guess at the structure, which DFT may not use (76 atoms): 41 s on 4 vCPUs (Intel Xeon).", "r²SCAN single point (76 atoms, 12 k-points, spin-polarised): 4.4 min on 4 vCPUs (Intel Xeon 6975P-C).", "r²SCAN single point, 3 runs (76 atoms): from 54 s (12 k-points, spin-polarised) to 1.9 min (48 k-points) on 16 vCPUs, summing to 4.2 min.", "r²SCAN relaxation, 2 runs (76 atoms, 12 k-points): 5 s (4 steps) and 6 s (6 steps) on one H100 GPU.", "r²SCAN relaxation (76 atoms, 12 k-points, 10 steps): 99 s on 16 vCPUs (Intel Xeon).", "r²SCAN single point with band energies, 2 runs (76 atoms, 12 k-points): 34 s (bands at 7 k-points) and 2.3 min (bands at 76 k-points) on 16 vCPUs (Intel Xeon).", "Together these used 2.7 vCPU-hours and 11 s of an H100."]}}